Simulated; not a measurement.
{"formula": "TiCrAs", "space_group": "P-62m", "property": "magnetocrystalline anisotropy and orbital moments", "method": {"name": "r²SCAN with spin–orbit coupling, in the projected form, by second variation, summed by tetrahedra, without the spins' canting", "program": "dft", "known_error": "On 20 ferromagnetic metals in our tests, given their measured structures and orders, it had the measured easy direction for 16 and the anisotropy constant within a factor of two for 10, but another order can reverse its sign. r²SCAN has no unique form for spins that can tilt. On 60 random magnets with small cells, in the DFT code but with smearing, older PAW data and coarser k-meshes, the spin–orbit part in its multicollinear form, which we trust less, differed from the projected form's by a median of 21%, and had the other sign for 6."}, "notes": ["The anisotropy field is 2K/M, the magnetic hardness is √(K/μ₀M²), and the bound on the energy product is for a coercivity as large as that field.", "The anisotropy is for 0 K, and includes the dipolar energy. We haven't tested the orbital moments against measurements.", "An element's sites are numbered as they come in the structure.", "The remaining notes are on the crystal's structure and ground state.", "r²SCAN puts the magnetic metals Cr, Fe and Co too low in energy beside many of their compounds, so one that has been made can seem unstable, most of all where that element is among its competing phases.", "r²SCAN can give a metal moments that are too large, or that the real one lacks, and can choose the wrong order.", "r²SCAN's large moments on Cr made several metals' volumes over 5% too large in our tests."], "values": {"anisotropy_constant_MJ_per_m3": 0.22, "anisotropy_energy_meV_per_magnetic_atom": 0.062, "easy_axis": "c", "direction_is_clear_of_the_k_point_error": true, "anisotropy_field_T": 1.0, "magnetic_hardness_parameter": 0.97, "bound_on_the_energy_product_kJ_per_m3": 59, "spin_magnetisation_T": 0.54, "orbital_moments_μB": {"spins along c": {"Ti": -0.008, "Cr": -0.009}, "spins along a": {"Ti": -0.01, "Cr": -0.003}}}, "structure": {"cell": {"a": 6.491, "c": 3.683}, "sites": [["Ti", "3f", 0.415, 0, 0], ["Cr", "3g", 0.7517, 0, 0.5], ["As", "1a", 0, 0, 0], ["As", "2d", "1/3", "2/3", 0.5]], "relaxed_in": "r²SCAN", "starting_structure": "a calculated one from the Materials Project"}, "ground_state": {"method": "r²SCAN", "program": "dft", "energy_above_hull_meV_per_atom": 82, "magnetic_order": "ferrimagnetic"}, "notes_on_the_results": {"notes": ["Spin–orbit coupling is added to the collinear state by second variation. In r²SCAN the spin moments within atomic spheres are Ti −0.55, Cr 2.55, As1 −0.06 μB. The magnetic atoms are taken to be those of Cr.", "The easy axis is c. Spins at right angles to it, along a, cost 0.062 meV per magnetic atom more, so K = 0.223 MJ/m³, to within about 0.026 from the k-points and how they are summed.", "In meV per magnetic atom, the energy along a less that along c is made of +0.063 from spin–orbit coupling in second variation with smearing, +0.014 from removing the smearing and −0.015 from the dipolar fields between the atoms (without a sample's shape). Half the change in each element's spin–orbit energy is Ti −0.008, Cr +0.049, As +0.020. That splits what two elements cause together equally between them, and would add up to the first part if second order were exact.", "Orbital moments are means over a site's atoms, projected on orthogonalised (Löwdin) atomic orbitals, in second variation, and positive where parallel to the atom's spin.", "The dipolar part is summed over the spin density of the run without spin–orbit coupling. It leaves out each atom's field on itself, taking an atom to be all the points that lie nearest to it. With touching spheres as the atoms, it would be −0.016 meV per magnetic atom, in place of −0.015.", "In its projected form, r²SCAN sees the spin density only along the direction that is being tested, so a tilt of the spins away from that direction has no exchange field. Symmetry lets the spins cant when they lie along some of these directions. The projected form leaves out the energy of that canting, which can exceed the whole anisotropy, and reverse its sign.", "The finest k-mesh has 2,880 points. The directions' energies are summed on it by tetrahedra, which have no smearing but converge more slowly with the k-mesh. The density, the spin and orbital moments and the elements' shares have a Gaussian smearing of 0.1 eV. The PAW data and the cutoff, of 528 eV, are the defaults of the DFT code."]}, "run_times": {"this_property": ["r²SCAN single point (9 atoms, 360 k-points, spin-polarised): 65 s on 4 vCPUs (Intel Xeon).", "NumPy and SciPy, dipolar sum over the spin density: 9 s on 4 vCPUs (Intel Xeon).", "r²SCAN single point with force-theorem magnetic anisotropy, continued from the converged state (9 atoms, 360 k-points, 2,880-point k-mesh for the non-self-consistent bands, spin-polarised): 7.4 min on 4 vCPUs (Intel Xeon).", "Together these used 34 vCPU-minutes."]}}